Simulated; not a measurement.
{"formula": "Ce2Pb3Bi3", "space_group": "Pmmm", "property": "plasma frequency and Fermi velocity", "method": {"name": "r²SCAN+rVV10", "program": "The DFT code and BoltzTraP2 26.3.1", "known_error": "In our tests on 28 metals, its plasma frequencies missed the measured ones by 13% in the median and were mostly too high, most of all in the magnets Fe and FeSn, at 1.7 and 2.6 times the measured."}, "notes": ["BoltzTraP2 interpolated the bands from 10933 irreducible k-points. The sums over the Fermi surface are at 300 K, without spin–orbit coupling. The plasma frequency is Drude's, unscreened. All electrons are taken to have one mean free path λ, which isn't calculated. Correlations that make electrons heavier are left out.", "These are the figures of the magnetic order that is given, and can change much with that order.", "Where Ce's 4f states lie at the Fermi level, their correlation can make the real velocity and plasma frequency far lower.", "The remaining notes are on the crystal's structure and ground state.", "r²SCAN leaves the 4f electron of trivalent Ce at the Fermi level, which can make an insulator a metal. A partly filled 4f shell has several states in r²SCAN, and a calculation can end in one that is up to 0.1 eV per atom above the lowest.", "r²SCAN+rVV10 can give a metal moments that are too large, or that the real one lacks, and can choose the wrong order."], "structure": {"cell": {"a": 4.673, "b": 4.976, "c": 10.24}, "sites": [["Ce", "2q", 0, 0, 0.2535], ["Pb", "1b", 0.5, 0, 0], ["Pb", "1e", 0, 0.5, 0], ["Pb", "1g", 0, 0.5, 0.5], ["Bi", "1d", 0.5, 0, 0.5], ["Bi", "2t", 0.5, 0.5, 0.2429]], "relaxed_in": "r²SCAN+rVV10", "starting_structure": "a calculated one, made by putting other elements into a structure from the Materials Project or the Crystallography Open Database and relaxing it with the learned potential PET-OMat"}, "values": {"plasma_frequency_eV": 4.16, "rms_fermi_velocity_1e5_m_per_s": 5.23, "resistivity_times_mean_free_path_1e-16_ohm_m2": 17.0, "lowest_plasma_frequency_eV": 3.77, "highest_plasma_frequency_eV": 4.4, "resistivity_times_mean_free_path_along_best_axis_1e-16_ohm_m2": 15.7, "resistivity_times_mean_free_path_along_worst_axis_1e-16_ohm_m2": 18.5}, "ground_state": {"method": "r²SCAN+rVV10", "program": "dft", "energy_above_hull_meV_per_atom": 36, "magnetic_order": "antiferromagnetic"}, "notes_on_the_results": {"notes": ["The plasma frequency is 4.40 eV along c, 4.27 along a and 3.77 along b, with a root mean square of 4.16. On their own k-mesh, these sums have 0.72 states per eV and atom at the Fermi level.", "The resistivity times λ is 15.7 × 10⁻¹⁶ Ω m² along c, 17.1 along a and 18.5 along b, with a harmonic mean of 17.0."]}, "run_times": {"this_property": ["r²SCAN+rVV10 single point with band energies, 37 runs (16 atoms, 192 k-points, spin-polarised): from 52 s (bands at 93 k-points) to 9.9 min (bands at 571 k-points) on 16 vCPUs (Intel Xeon), summing to 2.3 h.", "BoltzTraP2, band interpolation and Boltzmann transport, 5 runs (16 atoms): from 3 s (24 bands, 36 irreducible k-points) to 18 s (24 bands, 1,437 irreducible k-points) on 4 vCPUs (Intel Xeon), summing to 37 s.", "BoltzTraP2, band interpolation and Boltzmann transport, 2 runs (16 atoms, 24 bands): 94 s (4,000 irreducible k-points) and 7.2 min (10,933 irreducible k-points) on 32 vCPUs (AMD EPYC).", "Together these used 41 vCPU-hours."]}}